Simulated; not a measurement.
{"property": "binding energies and charge levels of a defect pair", "host": "4H-SiC", "formula": "SiC", "space_group": "P6_3mc", "defect": "B on a site of C next to an interstitial C", "symbol": "B_C–C_i", "method": "The defects' values and the gaps are calculated by DFT, and not measured. The main ones are the hybrid HSE06's, with r²SCAN's beside them where those were obtained. The program is the DFT code, a plane-wave PAW code, at 420 eV, with one mean-value k-point in each supercell. In every functional the cell is held at r²SCAN's lattice, and the host's sites and the distances between them are r²SCAN's. At each charge r²SCAN relaxed many starts in the small cell (sites, bonds made or broken, spins and random moves), and the best of those in the main cell. HSE06 then relaxed the best few at the charges that might be stable, with further starts where a carrier might settle on one atom. In the main cell the lowest states' energies add r²SCAN's change from that k-point to a 2×2×2 mesh. Charged cells have Kumagai and Oba's correction (Phys. Rev. B 89, 195205), by our own code, with the static permittivity. Band edges are the perfect crystal's in the same functional, a hybrid's from a coarse mesh plus r²SCAN's change to a fine one, and they aren't shifted to the measured gap. As a check of the size, r²SCAN's lowest structures were relaxed again in the large cell. There is no spin–orbit coupling, dispersion term or vibrational energy. Each run's spin is collinear and fixed. Open shells with no net spin were tried only on dangling bonds in a covalent crystal, or where some moments had turned over by themselves. Holes on separate anions were mostly tried only with parallel spins, so their net spin is undecided.", "known_error": "Against 60 measured levels of pairs, most of them in Si and none a deep one in an oxide, this method's HSE06 missed by 0.09 eV on average and by at most 0.42, so close levels or spins may be in the wrong order, and 14 of the 60 came out metastable or at or beyond a band's edge. Against 18 measured binding energies HSE06 missed by 0.21 eV on average and by at most 0.74, nearly always binding too strongly. Other functionals' values weren't checked against measurements. Levels in wide-gap oxides and nitrides are probably less sure, since they move with the share of exact exchange. The large cell moved about 95% of r²SCAN's levels and bindings by 0.09 eV or less, though it tends to move a layered host's further. Searching 61 defects again, with three times the random moves, found a lower state in HSE06 for 5 of them, by 0.2 to 0.5 eV, and at 7 of 183 stable charges.", "definitions": "The two parts are nearest neighbours of their kinds of site, and an interstitial lies beside its partner or on an atom beside it. A binding energy is the separate parts' energy less the pair's, so it's positive where they attract. At a fixed charge the parts share it in the cheapest way that their counted states allow, which may leave a hole (h⁺) or an electron (e⁻) to the crystal. At a given Fermi level each has its own stable charge, and electrons come and go at that level. A neutral defect is the lowest of its neutral state and its charged ones with their carriers given to the crystal, at the band's edge or self-trapped. Each charge has the lowest sites, shape and spin that were found for it, so a level may join states on unlike sites. Levels are thermodynamic. Stable charges, structures and unlabelled values are HSE06's. A level at or just beyond an edge is of a localised state, and may lie inside the real gap, above all where HSE06's is too narrow. Another functional's values are for the same charges, from its own valence band, and may lie outside its own gap. They're left out where no such state was obtained in it, or its lowest isn't counted. A state isn't counted if a carrier has over 30% of its weight spread on the far half of the atoms, so shallow, hydrogen-like levels are missing, and such a donor or acceptor shows as charged across the gap. Nor is one in which the host breaks down at an extreme charge, by joining its anions with more holes than the parts bring or by further atoms leaving their sites, though most that have a milder charge's shape do count, as do most pairs with v_O at +2. Such states weren't searched in full. A state's energy is its cell's less the perfect cell's, with its electrons exchanged at the valence band's top and no reservoir for its atoms. Its nearest atoms are in Å from its middle. An atom's moment is the spin in its share of the cell, which can be a neighbour's dangling bond's. A small v is a vacancy.", "notes_with_values_in_HSE06_unless_they_name_another_method": ["Some of these results are doubtful; see the notes after them."], "band_gap_eV": {"HSE06": 3.14, "r2SCAN": 2.6}, "binding_energies": {"at_fixed_charge": [{"reaction": "B_C(+1) + C_i(+2) → B_C–C_i(+3)", "binding_eV": {"HSE06": 5.29, "r2SCAN": 4.67, "r2SCAN_in_the_large_cell": 4.63}}, {"reaction": "B_C(0) + C_i(+2) → B_C–C_i(+2)", "binding_eV": {"HSE06": 4.39, "r2SCAN": 4.05, "r2SCAN_in_the_large_cell": 4.07}}, {"reaction": "B_C(-1) + C_i(+2) → B_C–C_i(+1)", "binding_eV": {"HSE06": 3.52, "r2SCAN": 3.3, "r2SCAN_in_the_large_cell": 3.28}}, {"reaction": "B_C(-1) + C_i(0) → B_C–C_i(-1)", "binding_eV": {"HSE06": 0.8, "r2SCAN": 0.73, "r2SCAN_in_the_large_cell": 0.73}}], "by_fermi_level_in_HSE06": [{"fermi_level": "the valence band's top", "reaction": "B_C(+1) + C_i(+2) → B_C–C_i(+3)", "binding_eV": {"HSE06": 5.29}}, {"fermi_level": "mid-gap", "reaction": "B_C(-1) + C_i(0) → B_C–C_i(+1) + 2 e⁻", "binding_eV": {"HSE06": 2.94}}, {"fermi_level": "the conduction band's bottom", "reaction": "B_C(-1) + C_i(-2) → B_C–C_i(-1) + 2 e⁻", "binding_eV": {"HSE06": -0.17}}], "between_neutral_defects_in_HSE06": {"binding_eV": {"HSE06": 2.47}, "with_their_carriers_in_the_crystal": []}}, "stable_charges_in_HSE06": [3, 2, 1, -1], "charge_transition_levels": [{"transition": "(+3/+2)", "above_valence_band_eV": {"HSE06": 1.0, "r2SCAN": 0.52, "r2SCAN_in_the_large_cell": 0.52}, "below_conduction_band_in_HSE06_eV": 2.14}, {"transition": "(+2/+1)", "above_valence_band_eV": {"HSE06": 1.47, "r2SCAN": 1.1, "r2SCAN_in_the_large_cell": 1.1}, "below_conduction_band_in_HSE06_eV": 1.67}, {"transition": "(+1/-1)", "above_valence_band_eV": {"HSE06": 2.64, "r2SCAN": 2.18, "r2SCAN_in_the_large_cell": 2.15}, "below_conduction_band_in_HSE06_eV": 0.5}], "levels_of_metastable_charges_between": [{"transition": "(+1/0)", "above_valence_band_eV": {"HSE06": 3.01, "r2SCAN": 2.45}, "below_conduction_band_in_HSE06_eV": 0.13}, {"transition": "(0/-1)", "above_valence_band_eV": {"HSE06": 2.26, "r2SCAN": 1.91}, "below_conduction_band_in_HSE06_eV": 0.88}], "parts_alone": {"B_C": {"stable_charges_in_HSE06": [1, 0, -1], "charge_transition_levels": [{"transition": "(+1/0)", "above_valence_band_eV": {"HSE06": 0.09, "r2SCAN": -0.1, "r2SCAN_in_the_large_cell": -0.04}, "below_conduction_band_in_HSE06_eV": 3.05}, {"transition": "(0/-1)", "above_valence_band_eV": {"HSE06": 0.6, "r2SCAN": 0.34, "r2SCAN_in_the_large_cell": 0.31}, "below_conduction_band_in_HSE06_eV": 2.54}]}, "C_i": {"stable_charges_in_HSE06": [2, 1, 0, -1, -2], "charge_transition_levels": [{"transition": "(+2/+1)", "above_valence_band_eV": {"HSE06": 0.99, "r2SCAN": 0.63, "r2SCAN_in_the_large_cell": 0.63}, "below_conduction_band_in_HSE06_eV": 2.15}, {"transition": "(+1/0)", "above_valence_band_eV": {"HSE06": 1.56, "r2SCAN": 1.15, "r2SCAN_in_the_large_cell": 1.11}, "below_conduction_band_in_HSE06_eV": 1.58}, {"transition": "(0/-1)", "above_valence_band_eV": {"HSE06": 2.54, "r2SCAN": 2.18, "r2SCAN_in_the_large_cell": 2.23}, "below_conduction_band_in_HSE06_eV": 0.6}, {"transition": "(-1/-2)", "above_valence_band_eV": {"HSE06": 2.78, "r2SCAN": 2.41, "r2SCAN_in_the_large_cell": 2.27}, "below_conduction_band_in_HSE06_eV": 0.36}]}}, "states": [{"method": "HSE06, with r²SCAN's change to the finer mesh in its energy", "charge": 3, "stable_for_fermi_levels_eV": [0.0, 1.0], "net_spin_μB": 0, "structure": "One B lies between the sites, with 4 C at 1.74 Å and 6 Si at 2.31 Å.", "energy_eV": {"HSE06": -154.625}, "of_which_Kumagai_Oba_correction_eV": 1.638, "nearest_atoms": ["B 0.00 0.00 0.00", "C 1.42 0.82 0.58", "C 0.00 0.00 -1.74", "C -1.42 0.82 0.58", "C 0.00 -1.64 0.58", "Si 0.00 1.88 1.34", "Si 1.63 -0.94 1.34", "Si -1.63 -0.94 1.34", "Si 1.63 0.94 -1.35", "Si -1.63 0.94 -1.35", "Si 0.00 -1.88 -1.35"], "next_state_found": {"method": "HSE06, with r²SCAN's change to the finer mesh in its energy", "higher_by_eV": {"HSE06": 0.24}, "net_spin_μB": 0, "structure": "One B lies between the sites, with 3 C at 1.60 Å and 3 Si at 2.13 Å."}}, {"method": "HSE06, with r²SCAN's change to the finer mesh in its energy", "charge": 2, "stable_for_fermi_levels_eV": [1.0, 1.47], "net_spin_μB": 1, "structure": "One B lies between the sites, with 3 C at 1.66 to 1.67 Å and 3 Si at 2.15 Å. Its largest moments, in μB, are 0.42 on B.", "energy_eV": {"HSE06": -153.629}, "of_which_Kumagai_Oba_correction_eV": 0.773, "nearest_atoms": ["B 0.00 0.00 0.00", "C 0.00 -1.65 0.23", "C 1.43 0.83 0.23", "C -1.43 0.83 0.23", "Si 1.66 -0.95 0.97", "Si -1.66 -0.96 0.97", "Si 0.00 1.92 0.97", "Si 0.00 -1.76 -1.72", "Si 1.53 0.88 -1.71", "Si -1.52 0.88 -1.72"], "next_state_found": {"method": "HSE06", "higher_by_eV": {"HSE06": 0.43}, "net_spin_μB": 1, "structure": "One B lies between the sites, with 3 C at 1.65 Å and 3 Si at 2.04 to 2.06 Å. Its largest moments, in μB, are 0.45 on B."}}, {"method": "HSE06, with r²SCAN's change to the finer mesh in its energy", "charge": 1, "stable_for_fermi_levels_eV": [1.47, 2.64], "net_spin_μB": 0, "structure": "One B lies between the sites, with 3 C at 1.73 Å and 6 Si at 2.20 to 2.28 Å.", "energy_eV": {"HSE06": -152.161}, "of_which_Kumagai_Oba_correction_eV": 0.226, "nearest_atoms": ["B 0.00 0.00 0.00", "C 0.00 -1.68 0.41", "C 1.45 0.84 0.41", "C -1.46 0.84 0.41", "Si 1.63 -0.94 1.13", "Si -1.64 -0.94 1.13", "Si 0.00 1.89 1.13", "Si 1.47 0.85 -1.51", "Si 0.00 -1.69 -1.51", "Si -1.48 0.85 -1.51"], "next_state_found": {"method": "HSE06", "higher_by_eV": {"HSE06": 0.58}, "net_spin_μB": 0, "structure": "One B lies between the sites, with 3 C at 1.69 to 1.73 Å and 3 Si at 1.95 to 1.97 Å."}}, {"method": "HSE06, with r²SCAN's change to the finer mesh in its energy", "charge": 0, "stable_for_fermi_levels_eV": null, "net_spin_μB": 1, "structure": "One B lies 0.59 Å from a 4-fold site of C, with 1 C at 1.39 Å and 2 Si at 1.87 to 1.90 Å. Of the host's other atoms, these have drawn apart: Si–C from 1.89 to 2.88 Å and C–Si from 1.89 to 2.56 Å. Its largest moments, in μB, are 0.46 on C.", "energy_eV": {"HSE06": -149.149}, "of_which_Kumagai_Oba_correction_eV": 0}, {"method": "HSE06, with r²SCAN's change to the finer mesh in its energy", "charge": -1, "stable_for_fermi_levels_eV": [2.64, 3.14], "net_spin_μB": 0, "structure": "One C lies between the sites, with 1 B at 1.45 Å and 3 Si at 1.78 to 1.93 Å. One B lies 0.44 Å from a 4-fold site of C, with 1 C at 1.45 Å and 2 Si at 1.88 to 1.89 Å. Those two atoms are 1.45 Å apart.", "energy_eV": {"HSE06": -146.884}, "of_which_Kumagai_Oba_correction_eV": 0.107, "nearest_atoms": ["C 0.00 0.41 0.59", "B 0.00 -0.41 -0.59", "Si -1.65 1.03 0.41", "Si 1.66 1.04 0.41", "Si 0.00 -0.05 -2.44", "Si -0.01 -2.10 0.27", "Si 0.00 0.01 2.48", "C 1.70 0.93 2.29", "C -1.70 0.93 2.29"], "next_state_found": {"method": "HSE06", "higher_by_eV": {"HSE06": 0.32}, "net_spin_μB": 0, "structure": "One C lies between the sites, with 1 C at 1.54 Å, 1 B at 1.69 Å and 2 Si at 1.70 to 1.98 Å. One B lies on a 4-fold site of C, with 1 C at 1.69 Å and 4 Si at 1.93 to 2.02 Å. Those two atoms are 1.69 Å apart. Of the host's other atoms, these have drawn apart: Si–C from 1.88 to 2.65 Å."}}, {"method": "HSE06, with r²SCAN's change to the finer mesh in its energy", "charge": -2, "stable_for_fermi_levels_eV": null, "net_spin_μB": 1, "structure": "One B lies on a 4-fold site of C, with 4 Si at 1.90 to 1.91 Å. One C lies between the sites, with 1 C at 1.42 Å and 3 Si at 1.73 to 1.98 Å. Those two atoms are 2.97 Å apart. Of the host's other atoms, these have drawn apart: C–Si from 1.89 to 2.81 Å. Its largest moments, in μB, are 0.40 on C and 0.16 on C.", "energy_eV": {"HSE06": -143.222}, "of_which_Kumagai_Oba_correction_eV": 0.541}, {"method": "HSE06, with r²SCAN's change to the finer mesh in its energy", "charge": -3, "stable_for_fermi_levels_eV": null, "net_spin_μB": 0, "structure": "One B lies on a 4-fold site of C, with 4 Si at 1.89 to 1.91 Å. One C lies between the sites, with 1 C at 1.48 Å and 3 Si at 1.71 to 1.91 Å. Those two atoms are 3.04 Å apart. Of the host's other atoms, these have drawn apart: C–Si from 1.89 to 2.81 Å.", "energy_eV": {"HSE06": -140.013}, "of_which_Kumagai_Oba_correction_eV": 1.296}], "search": {"charges_tried": [-3, -2, -1, 0, 1, 2, 3, 4, 5], "r2SCAN_relaxations_in_the_small_cell": 499, "r2SCAN_relaxations_in_the_main_cell": 44, "HSE06_relaxations": 26}, "host_crystal": {"lattice": "relaxed in r²SCAN", "primitive_cell_Å": ["3.0775 0.0000 0.0000", "-1.5388 2.6652 0.0000", "0.0000 0.0000 10.0765"], "atoms_Å": ["Si 0.0000 0.0000 10.0762", "Si 0.0000 0.0000 5.0380", "Si 0.0000 1.7768 2.5194", "Si 1.5388 0.8884 7.5577", "C 0.0000 0.0000 1.8885", "C 0.0000 0.0000 6.9268", "C 0.0000 1.7768 4.4143", "C 1.5388 0.8884 9.4526"], "static_permittivity_in_r2SCAN_xx_yy_zz": [9.7, 9.7, 10.4], "supercells": {"small": {"atoms": 96, "nearest_image_Å": 10.7}, "main": {"atoms": 160, "nearest_image_Å": 12.3, "matrix": [[0, 4, 0], [2, -1, -1], [-5, -2, 0]], "k_point": [0.188, 0.145, 0.25]}, "large": {"atoms": 320, "nearest_image_Å": 15.9}}}, "notes_on_the_results": {"notes_with_values_in_HSE06_unless_they_name_another_method": ["B_C–C_i(+3) is simply an interstitial B, since the C has taken the site back, so its binding is the gain from that exchange.", "B_C–C_i(+2) is simply an interstitial B, since the C has taken the site back, so its binding is the gain from that exchange.", "B_C–C_i(+1) is simply an interstitial B, since the C has taken the site back, so its binding is the gain from that exchange.", "C_i(0) has another spin within 0.1 eV, so its spin is undecided."]}, "run_times": ["search of many r²SCAN relaxations, four at a time, in the small cell, 14 runs (96 to 97 atoms): 264 to 1,683 s each on 16 vCPUs (AMD EPYC).", "r²SCAN relaxation, in the main cell, 45 runs: 17 to 110 s each on 8 vCPUs (AMD EPYC, Intel Xeon).", "HSE06 band edges, in the primitive cell (8 atoms): 8 s on 32 vCPUs (AMD EPYC).", "r²SCAN band edges, in the primitive cell, 2 runs (8 atoms): 6 to 10 s each on 32 vCPUs (AMD EPYC).", "HSE06 relaxation, in the main cell, 27 runs: 5 to 11 s each on one H100.", "r²SCAN single point, in the main cell on 2×2×2 k-points, 25 runs: 31 to 95 s each on 16 vCPUs (AMD EPYC, Intel Xeon).", "r²SCAN single point, in the main cell, 12 runs: 18 to 73 s each on 8 vCPUs (AMD EPYC, Intel Xeon).", "r²SCAN relaxation, in the large cell: 31 s on 32 vCPUs (AMD EPYC).", "r²SCAN relaxation, in the large cell, 4 runs: 5 to 6 s each on one H100."]}